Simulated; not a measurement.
{"formula": "BaAgIn2Sn", "space_group": "Imm2", "property": "Mössbauer parameters", "of": {"nucleus": "119Sn"}, "method": {"name": "r²SCAN", "program": "dft", "known_error": "In our tests its isomer shifts missed 27 measured ones by 0.12 mm/s on average, and its splittings were typically a quarter off, and too large for tin(II)."}, "notes": ["The parameters are for atoms at rest. Velocities are for the γ ray of 23.87 keV. The splitting has the sign of eQVzz, for the excited level's tabulated quadrupole moment Q of −132 mb (Stone, IAEA, INDC(NDS)-0833, 2021).", "The isomer shift is against CaSnO₃ or SnO₂, from the density at the nucleus by a straight line that is fitted to the measured shifts of 27 sites. How well it ranks similar crystals hasn't been tested.", "Spin–orbit coupling is left out, which can move the gradients at and beside In and Sn. In our tests it moved some heavy elements' by next to nothing, and Bi's in Bi₂Se₃ by over half."], "values": {"sites": {"Sn": {"isomer_shift_mm_per_s": 1.98, "quadrupole_splitting_mm_per_s": 0.58, "Vzz_1e21_V_per_m2": -6.55, "asymmetry": 0.63, "Vzz_axis": "along b"}}}, "structure": {"cell": {"a": 4.766, "b": 4.911, "c": 12.183}, "sites": [["Ba", "2a", 0, 0, 0], ["Ag", "2b", 0, 0.5, 0.2534], ["In", "2a", 0, 0, 0.6216], ["In", "2b", 0, 0.5, 0.7467], ["Sn", "2a", 0, 0, 0.3849]], "relaxed_in": "r²SCAN", "starting_structure": "a calculated one from the Alexandria database"}, "ground_state": {"method": "r²SCAN", "program": "dft", "energy_above_hull_meV_per_atom": 36, "magnetic_order": "none"}, "notes_on_the_results": {"notes": ["By Löwdin's projections, Sn's valence shell holds 1.33 s and 2.93 p electrons, of which the p orbital along the axis of Vzz holds 1.11 electrons, and the two across it 0.91 each on average. These counts move charge from anions to cations, so they compare only between sites with like neighbours, and to about 0.03 electron. In our tests such counts followed large changes of a gradient, but not always those of about 10%. In a few test crystals an s electron was worth about +3.6 mm/s of shift, and a p electron −0.4.", "The remaining notes are on the crystal's structure and ground state.", "The crystal lies 36 meV per atom above another structure of this formula, one from OQMD in space group I4mm."]}, "run_times": {"this_property": ["r²SCAN single point with electric field gradients (5 atoms, 3,087 k-points): 21 s on 16 vCPUs (AMD EPYC).", "r²SCAN single point with electric field gradients (5 atoms, 1,600 k-points): 55 s on 4 vCPUs (Intel Xeon).", "r²SCAN single point (5 atoms, 768 k-points): 48 s on 4 vCPUs (Intel Xeon).", "Together these used 12 vCPU-minutes."]}}